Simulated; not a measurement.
{"material": "amorphous SiO₂/largely crystalline HfO₂ with an oxide layer of 75% Ti and 25% Ho", "family": "dipole layers between amorphous silica and largely crystalline hafnia", "design": {"dopant": "Ho", "codopant": "Ti", "share": 75}, "added_cations_1e14_per_cm2": {"Ho": 1.81, "Ti": 5.44}, "method": "Learned potentials made this structure. NEP89 quenched the two films, and PET-MAD relaxed them, and then, with every mass set to 25 u, melted the middle of the stack at 5000 K, held it at 3200 K for 4.5 ps, cooled it to 1400 K in 9 ps and then to 100 K, and relaxed it. r²SCAN in our DFT code at 500 eV (PAW, Γ point, dipole correction) then relaxed it for up to 12 steps, towards 0.12 eV/Å. Atoms tagged 0 stayed where the potentials put them, and those tagged 2 moved as one body. The undoped stacks' and crystalline oxides' values were calculated beforehand in our DFT code, with the same PAW files. A threshold shift is the vacuum step of a blank, which is the same stack with a layer of HfO₂, less this stack's. The learned potential is poor for open 4f shells, so it melted Y in place of Ho, and only the DFT relaxation tells the two apart. There Ho is trivalent, with its 4f electrons held in the core, so their levels are left out of the gap.", "check_against_measurements": "This method missed its check: for six elements, differences between mean shifts were 0.32 V off, where 0.25 was allowed and predicting no change gives 0.44. That supports a large change's direction, and not its size. The other quantities are unchecked. No measured shift was compared for Ho. Measured with Ti alone, in other stacks: about +0.25 V for 1 nm of its oxide (Maeng et al., Applied Physics Letters 96, 082905, 2010).", "limits": "There is no silicon channel, gate metal or fixed charge, and the layer was put at the interface by hand. The potentials have no explicit long-range electrostatics. PET-MAD's energies favour large dipoles more than r²SCAN's do, so it probably exaggerates differences between layers. The slab's free faces can set its gap. The melt's height is fixed by an assumed volume for each oxide, which the added thickness mostly repeats.", "note": "This is one small glass. Its step scatters from glass to glass by 0.6 to 1.2 V, depending on the layer, so only the mean of many is a prediction. A state's shares are as our DFT code divides it among the atoms, and another division would give other shares.", "caution": "Some of these results are doubtful; see the notes after them.", "zero_of_the_shifts": "The blank only adds HfO₂ to HfO₂, which should shift nothing, yet its vacuum step lies 0.26 ± 0.05 V from that of the stack with no layer, for an unknown cause. So the zero of these shifts is unsure by about that much, and those from the blank were mostly more negative than the measured ones. This layer's mean shift is negative from the blank and positive from the stack with no layer, so the calculation doesn't show which way it moves a threshold.", "threshold_shift_of_all_cells_V": {"mean": -0.212, "standard_error": 0.063, "cells": 127, "mean_from_the_stack_with_no_layer": 0.057}, "r2SCAN": {"vacuum_step_hafnia_less_silica_eV": -0.518, "slab_gap_eV": 3.093, "highest_filled_state_shares": {"Si": 0.0, "O": 0.94, "Hf": 0.05, "Ti": 0.0, "Ho": 0.0}, "lowest_empty_state_shares": {"Si": 0.0, "O": 0.22, "Hf": 0.07, "Ti": 0.7, "Ho": 0.01}, "threshold_shift_V": 0.121, "largest_force_left_eV_per_angstrom": 0.079, "dopants": {"Ho": {"effective_coordination_number": 4.4, "oxygen_bond_angstrom": 2.238, "share_of_its_oxygens_on_Si": 0.3, "share_of_its_oxygens_on_Hf": 0.8}, "Ti": {"effective_coordination_number": 4.31, "oxygen_bond_angstrom": 1.849, "share_of_its_oxygens_on_Si": 0.38, "share_of_its_oxygens_on_Hf": 0.54}}, "Si_O_Si_bridges": 40, "oxygens_on_one_Si": 16, "O_O_bonds": 0}, "structure_from_the_learned_potentials": {"cell_angstrom": [10.5, 10.5, 30.0], "elements": "Si O O Si Si Si Si O O Si Si O Si O O O O O O Si O O Si O O O O Si O Si O Si O O O O O O Si O O O Si O Si O Si Si O Si O Si Si O O Si O O O O O O O Si O Si O O O O O O O O O O Hf O O O O O O Hf Hf O Hf Hf Hf Hf O Hf O O Hf Hf Hf O O O O O O Hf Hf O O O O O O O Hf O O Hf O O O O O Hf O Hf O O O O O O O Hf O Hf O Hf Hf O O O Hf O Hf Hf Ti Ti O O Ho Ti Ti O O O O O O O Ho O O Ti Ti O O O O", "tags": "11100111110010101000110110011010100010101011100001110010100110110111010111121121121111111211121121112122112111212211122121112212122112112111221111111111111111111111111", "positions_angstrom": [[3.512, 3.563, 13.582], [3.412, 5.22, 10.187], [4.205, 9.342, 12.69], [3.596, 3.694, 6.655], [5.059, 10.08, 8.474], [4.189, 5.576, 11.54], [1.234, 8.142, 12.059], [0.07, 1.972, 11.609], [0.403, 8.851, 15.817], [1.67, 9.472, 16.63], [6.963, 6.134, 8.242], [6.933, 4.547, 8.532], [9.529, 9.542, 10.861], [4.485, 0.013, 5.264], [3.487, 2.625, 10.499], [4.47, 0.942, 7.778], [3.353, 4.948, 12.774], [0.477, 1.61, 7.922], [4.698, 9.013, 7.327], [1.615, 8.083, 7.113], [2.105, 7.91, 13.426], [10.185, 5.8, 9.38], [4.222, 6.594, 6.607], [8.157, 3.989, 15.329], [8.469, 3.63, 10.587], [10.227, 4.294, 7.264], [6.672, 10.283, 8.641], [3.739, 7.871, 13.205], [9.01, 4.795, 17.638], [5.058, 1.201, 6.261], [6.808, 6.516, 16.155], [3.952, 9.093, 5.863], [10.065, 0.059, 9.756], [4.401, 7.62, 5.327], [2.312, 8.982, 5.904], [0.42, 6.954, 7.041], [9.369, 8.11, 10.147], [8.428, 6.353, 7.539], [3.032, 3.819, 9.487], [5.656, 6.439, 7.35], [8.109, 10.043, 11.41], [4.059, 3.789, 8.202], [3.446, 9.773, 11.257], [2.572, 0.539, 11.758], [7.34, 3.312, 9.479], [4.502, 2.638, 5.81], [7.608, 0.792, 7.742], [0.862, 3.185, 7.739], [8.03, 2.126, 8.613], [6.917, 6.529, 11.302], [6.439, 1.051, 16.546], [9.747, 6.623, 10.676], [9.959, 5.845, 7.78], [2.048, 3.235, 6.638], [8.469, 6.045, 11.472], [10.395, 0.1, 8.175], [6.795, 6.928, 9.694], [1.39, 3.783, 9.165], [3.802, 5.15, 6.006], [4.288, 9.773, 9.861], [5.391, 0.785, 11.559], [8.996, 0.065, 7.313], [6.989, 10.004, 14.057], [4.888, 2.294, 11.268], [0.916, 9.347, 7.914], [9.766, 4.296, 14.938], [6.027, 2.852, 10.284], [6.725, 7.553, 12.554], [6.688, 1.162, 6.426], [0.512, 6.747, 11.682], [2.917, 7.122, 7.522], [0.067, 9.312, 12.129], [5.861, 8.913, 16.262], [1.301, 3.947, 20.143], [9.155, 0.772, 17.35], [6.789, 0.373, 24.736], [6.637, 8.015, 14.53], [3.879, 2.048, 17.622], [8.719, 6.149, 23.096], [4.004, 4.85, 19.719], [1.354, 7.941, 20.427], [9.983, 4.109, 22.354], [2.442, 4.641, 17.297], [0.39, 0.744, 18.592], [10.235, 7.821, 19.152], [7.055, 9.851, 18.537], [8.226, 4.296, 19.493], [5.427, 6.205, 20.196], [0.245, 2.495, 21.335], [5.317, 5.949, 23.605], [9.906, 5.652, 19.802], [5.606, 2.539, 21.832], [4.641, 7.336, 18.548], [3.63, 9.54, 23.564], [5.749, 10.153, 20.094], [10.423, 6.034, 21.813], [7.656, 7.727, 22.39], [4.027, 2.459, 20.592], [4.328, 9.95, 18.553], [6.216, 1.557, 19.544], [6.702, 4.95, 24.579], [7.2, 3.178, 18.037], [0.422, 7.65, 22.86], [5.549, 9.992, 23.545], [0.661, 4.532, 18.17], [0.556, 6.686, 17.582], [7.463, 2.816, 22.646], [6.406, 6.123, 21.949], [3.844, 7.353, 21.178], [3.802, 9.978, 20.934], [2.041, 2.612, 22.48], [9.83, 9.805, 19.756], [2.794, 0.684, 22.308], [6.115, 8.02, 23.716], [1.39, 9.215, 18.272], [4.548, 0.117, 16.594], [0.404, 3.602, 15.841], [6.435, 0.405, 21.928], [4.675, 4.236, 22.582], [6.45, 8.31, 20.62], [3.563, 6.68, 24.108], [2.899, 4.166, 21.361], [1.302, 0.948, 20.447], [2.354, 2.558, 16.26], [8.598, 9.406, 23.007], [9.942, 0.941, 22.451], [1.378, 0.575, 16.71], [8.954, 2.536, 24.685], [3.489, 1.13, 15.323], [1.89, 5.775, 22.073], [4.51, 1.426, 23.132], [5.018, 3.208, 18.768], [4.754, 2.866, 12.794], [8.231, 1.065, 23.566], [1.027, 2.556, 18.016], [10.251, 9.452, 21.777], [8.356, 4.192, 23.781], [7.029, 6.1, 18.897], [9.354, 2.635, 19.819], [6.381, 4.062, 20.365], [2.513, 7.808, 22.863], [1.508, 9.739, 22.612], [6.708, 7.927, 17.839], [3.168, 8.534, 19.599], [6.934, 0.37, 12.468], [9.847, 7.319, 16.168], [5.413, 4.54, 17.189], [4.56, 7.246, 14.454], [9.112, 10.419, 15.194], [7.324, 4.732, 16.74], [7.437, 1.178, 17.958], [5.807, 5.32, 11.506], [2.131, 2.712, 13.609], [8.772, 7.91, 17.677], [9.825, 3.99, 13.356], [9.209, 7.694, 20.987], [4.058, 7.127, 11.804], [8.573, 8.263, 15.07], [3.976, 5.856, 16.344], [3.137, 9.005, 16.28], [0.187, 0.728, 14.088], [9.14, 2.916, 12.092], [1.262, 1.301, 12.791], [7.869, 1.842, 12.893], [2.255, 8.675, 10.923], [9.96, 5.913, 15.09], [3.669, 3.958, 15.142]]}, "structure_after_r2SCAN": {"cell_angstrom": [10.5, 10.5, 30.0], "elements": "Si O O Si Si Si Si O O Si Si O Si O O O O O O Si O O Si O O O O Si O Si O Si O O O O O O Si O O O Si O Si O Si Si O Si O Si Si O O Si O O O O O O O Si O Si O O O O O O O O O O Hf O O O O O O Hf Hf O Hf Hf Hf Hf O Hf O O Hf Hf Hf O O O O O O Hf Hf O O O O O O O Hf O O Hf O O O O O Hf O Hf O O O O O O O Hf O Hf O Hf Hf O O O Hf O Hf Hf Ti Ti O O Ho Ti Ti O O O O O O O Ho O O Ti Ti O O O O", "tags": "11100111110010101000110110011010100010101011100001110010100110110111010111121121121111111211121121112122112111212211122121112212122112112111221111111111111111111111111", "positions_angstrom": [[3.621, 3.777, 13.567], [3.402, 5.358, 10.081], [4.175, 9.461, 12.686], [3.596, 3.694, 6.655], [5.059, 10.08, 8.474], [4.18, 5.719, 11.438], [1.218, 8.203, 12.066], [0.238, 2.206, 11.522], [0.514, 9.197, 15.694], [1.832, 9.796, 16.449], [6.963, 6.134, 8.242], [6.933, 4.547, 8.532], [9.519, 9.564, 10.854], [4.485, 0.013, 5.264], [3.528, 2.792, 10.559], [4.47, 0.942, 7.778], [3.337, 5.06, 12.644], [0.477, 1.61, 7.922], [4.698, 9.013, 7.327], [1.615, 8.083, 7.113], [2.122, 7.956, 13.41], [10.202, 5.823, 9.375], [4.222, 6.594, 6.607], [8.316, 4.316, 15.186], [8.559, 3.687, 10.524], [10.227, 4.294, 7.264], [6.672, 10.283, 8.641], [3.756, 7.973, 13.172], [9.136, 5.138, 17.488], [5.058, 1.201, 6.261], [6.911, 6.796, 16.047], [3.952, 9.093, 5.863], [10.104, 0.078, 9.766], [4.401, 7.62, 5.327], [2.312, 8.982, 5.904], [0.42, 6.954, 7.041], [9.358, 8.137, 10.128], [8.428, 6.353, 7.539], [3.029, 3.904, 9.479], [5.656, 6.439, 7.35], [8.096, 10.125, 11.33], [4.059, 3.789, 8.202], [3.429, 9.883, 11.257], [2.599, 0.685, 11.738], [7.392, 3.336, 9.476], [4.502, 2.638, 5.81], [7.608, 0.792, 7.742], [0.862, 3.185, 7.739], [8.03, 2.126, 8.613], [6.938, 6.596, 11.266], [6.714, 1.292, 16.34], [9.763, 6.659, 10.663], [9.959, 5.845, 7.78], [2.048, 3.235, 6.638], [8.479, 6.068, 11.452], [10.395, 0.1, 8.175], [6.816, 6.973, 9.658], [1.39, 3.783, 9.165], [3.802, 5.15, 6.006], [4.292, 9.827, 9.872], [5.378, 0.9, 11.597], [8.996, 0.065, 7.313], [7.026, 10.196, 13.948], [4.929, 2.422, 11.301], [0.916, 9.347, 7.914], [9.928, 4.62, 14.835], [6.108, 2.898, 10.328], [6.78, 7.658, 12.48], [6.688, 1.162, 6.426], [0.543, 6.795, 11.647], [2.917, 7.122, 7.522], [-0.009, 9.303, 12.16], [6.015, 9.173, 16.146], [1.468, 4.271, 20.006], [9.351, 1.061, 17.192], [6.966, 0.7, 24.588], [6.727, 8.206, 14.432], [4.094, 2.31, 17.494], [8.896, 6.477, 22.947], [4.177, 5.139, 19.59], [1.522, 8.25, 20.26], [10.16, 4.436, 22.206], [2.616, 4.971, 17.226], [0.586, 1.039, 18.431], [10.392, 8.129, 18.998], [7.237, 10.178, 18.394], [8.393, 4.625, 19.352], [5.584, 6.501, 20.059], [0.415, 2.82, 21.18], [5.494, 6.277, 23.457], [10.064, 5.979, 19.648], [5.774, 2.883, 21.715], [4.756, 7.588, 18.379], [3.806, 9.868, 23.415], [5.915, 10.486, 19.951], [10.603, 6.361, 21.662], [7.832, 8.055, 22.241], [4.208, 2.756, 20.467], [4.532, 10.21, 18.396], [6.393, 1.86, 19.38], [6.878, 5.278, 24.431], [7.39, 3.474, 17.897], [0.598, 7.978, 22.711], [5.726, 10.319, 23.397], [0.819, 4.816, 18.0], [0.691, 6.993, 17.414], [7.64, 3.143, 22.498], [6.576, 6.456, 21.798], [4.019, 7.675, 21.03], [3.97, 10.3, 20.771], [2.218, 2.94, 22.332], [10.014, 10.119, 19.6], [2.97, 1.012, 22.16], [6.292, 8.348, 23.567], [1.58, 9.53, 18.098], [4.765, 0.405, 16.441], [0.54, 3.991, 15.827], [6.611, 0.732, 21.78], [4.852, 4.564, 22.434], [6.61, 8.618, 20.414], [3.739, 7.008, 23.959], [3.055, 4.489, 21.219], [1.467, 1.266, 20.3], [2.559, 2.847, 16.157], [8.774, 9.734, 22.858], [10.118, 1.268, 22.302], [1.576, 0.902, 16.538], [9.131, 2.864, 24.537], [3.747, 1.451, 15.192], [2.067, 6.103, 21.925], [4.686, 1.754, 22.984], [5.198, 3.492, 18.649], [4.856, 3.043, 12.807], [8.408, 1.393, 23.418], [1.254, 2.844, 17.904], [10.432, 9.783, 21.629], [8.532, 4.52, 23.632], [7.183, 6.408, 18.765], [9.54, 2.974, 19.654], [6.554, 4.37, 20.226], [2.689, 8.136, 22.715], [1.685, 10.067, 22.463], [6.869, 8.246, 17.738], [3.34, 8.834, 19.439], [7.009, 0.567, 12.387], [10.009, 7.632, 16.014], [5.58, 4.818, 17.09], [4.637, 7.393, 14.395], [9.107, 10.69, 15.075], [7.467, 5.024, 16.61], [7.641, 1.482, 17.802], [5.791, 5.424, 11.454], [2.235, 2.925, 13.713], [8.919, 8.223, 17.537], [10.035, 4.171, 13.29], [9.381, 8.025, 20.84], [4.072, 7.265, 11.744], [8.667, 8.535, 14.952], [4.157, 6.169, 16.322], [3.295, 9.334, 16.08], [0.23, 0.938, 13.965], [9.29, 3.084, 12.054], [1.369, 1.558, 12.774], [8.068, 1.96, 12.867], [2.21, 8.812, 10.941], [10.114, 6.243, 14.897], [3.833, 4.275, 15.081]]}, "notes_on_the_results": {"known_limit": "Where our DFT code holds a lanthanide's 4f shell in the core, it uses pslibrary's PAW files with an added f projector. That projector was set by agreement with VASP, so a repeat in VASP isn't wholly independent. "}, "run_times": ["melt and quench of 2 cells with the learned potential PET-MAD, 64 runs (167 atoms): 1,998 to 6,622 s each on 4 vCPUs (AMD EPYC, Intel Xeon).", "r²SCAN relaxation in our DFT code, 128 runs (167 atoms): 124 to 1,223 s each on 16 vCPUs (AMD EPYC, Intel Xeon).", "HSE06 single point in our DFT code, 4 runs (167 atoms): 518 to 1,206 s each on 16 vCPUs (AMD EPYC, Intel Xeon)."]}